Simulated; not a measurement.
{"material": "amorphous Fe₅₅B₃₅Ta₁₀", "nominal_atomic_percent": {"B": 35.0, "Fe": 55.0, "Ta": 10.0}, "how_its_cells_were_made": "The learned potential PET-OMat-S 1.0 cooled 4 melts of about 100 atoms (starting temperature 3600 to 3800 K) at 98 to 100 K/ps, with its pressure corrected to DFT's, to 45% of their starting temperature, and then to 300 K in a few ps. VASP, in r²SCAN at one k-point, with collinear spin from a ferromagnetic start, then relaxed each glass's atoms and volume at 0 K. So fast a quench leaves more disorder than a real glass has, and the composition may really crystallise or unmix.", "cell": "Number 4 of 4. One cell's values scatter about the glass's.", "atoms_in_the_cell": {"B": 36, "Fe": 56, "Ta": 10}, "structure": {"method": "A learned potential's quench, relaxed in r²SCAN by VASP.", "cubic_cell_side_angstrom": 10.115, "positions_angstrom": {"B": [[3.72, 8.51, 7.05], [2.18, 0.24, 9.33], [7.41, 3.78, 7.27], [2.81, 1.38, 5.46], [5.59, 2.14, 2.87], [8.35, 1.53, 5.16], [6.43, 8.02, 9.72], [4.85, 4.98, 5.14], [2.73, 0.39, 1.65], [9.01, 6.94, 7.87], [4.46, 1.72, 4.32], [9.68, 4.98, 3.14], [5.25, 5.58, 8.39], [2.28, 6.83, 2.09], [4.96, 5.36, 1.38], [4.13, 8.21, 4.02], [5.88, 5.05, 9.96], [5.61, 8.44, 1.1], [2.03, 5.02, 8.36], [1.3, 7.84, 1.07], [8.02, 0.23, 3.93], [8.84, 7.46, 4.63], [6.9, 3.37, 2.93], [2.27, 1.49, 0.35], [0.25, 8.28, 5.03], [0.65, 9.77, 8.74], [8.75, 6.53, 0.59], [1.29, 6.7, 7.89], [1.93, 5.44, 6.61], [9.82, 2.32, 1.92], [5.34, 1.55, 8.75], [9.77, 7.87, 1.54], [6.54, 9.04, 6.32], [8.43, 5.29, 7.22], [5.54, 1.56, 1.02], [9.29, 2.16, 0.29]], "Fe": [[3.63, 2.45, 1.45], [3.0, 4.98, 1.7], [10.11, 6.36, 6.21], [5.71, 3.52, 8.34], [8.34, 5.4, 4.77], [6.67, 6.54, 1.21], [3.89, 4.37, 7.01], [2.36, 0.29, 7.25], [8.8, 0.42, 9.31], [4.65, 6.88, 9.97], [7.4, 6.18, 8.98], [6.22, 0.58, 4.91], [0.56, 6.68, 3.69], [7.96, 8.67, 0.94], [3.29, 2.24, 8.71], [9.81, 1.01, 7.02], [5.07, 9.9, 7.57], [3.47, 6.54, 7.69], [4.93, 7.21, 5.63], [3.97, 9.77, 5.29], [9.33, 8.93, 3.25], [4.46, 7.13, 2.38], [9.94, 1.04, 3.56], [3.11, 3.4, 5.04], [9.05, 3.22, 8.57], [2.11, 6.38, 9.89], [1.17, 10.08, 5.27], [8.54, 9.48, 5.62], [5.63, 7.65, 7.86], [2.34, 8.44, 8.65], [6.27, 5.4, 6.62], [4.11, 0.37, 10.07], [0.89, 2.28, 5.21], [1.29, 3.39, 7.32], [10.01, 7.88, 9.55], [8.86, 3.19, 3.74], [2.11, 7.78, 6.01], [8.49, 6.66, 2.67], [0.45, 5.9, 1.4], [6.2, 5.56, 3.5], [7.66, 7.23, 6.32], [5.86, 3.56, 1.2], [4.45, 1.88, 6.63], [0.04, 8.61, 7.2], [9.91, 5.46, 9.04], [0.8, 1.68, 8.97], [6.38, 0.01, 9.87], [4.48, 3.92, 3.22], [7.13, 2.32, 9.79], [1.17, 3.66, 2.85], [9.04, 3.34, 6.17], [0.76, 4.58, 4.97], [2.46, 1.47, 3.41], [3.2, 8.54, 0.86], [7.76, 8.75, 8.17], [3.78, 4.54, 9.59]], "Ta": [[8.46, 4.22, 1.25], [2.97, 5.99, 4.29], [2.04, 8.86, 3.21], [0.49, 0.04, 1.07], [6.69, 8.28, 3.83], [4.78, 10.07, 2.59], [7.7, 1.25, 1.97], [7.22, 1.31, 7.29], [6.33, 3.15, 5.15], [1.24, 3.61, 0.21]]}}, "density": {"method": "The volume that VASP's r²SCAN gave after the learned potential's quench.", "known_error": "Against 31 measured amorphous metals it was 3% high on average, and its root-mean-square error in a change was 9%.", "g_per_cm3": 8.54}}